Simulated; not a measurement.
{"material": "amorphous SiO₂/largely crystalline HfO₂ with an oxide layer of 50% Al and 50% Ti, at 3.6×10¹⁴ cations/cm²", "family": "thinner and thicker dipole layers between amorphous silica and largely crystalline hafnia", "design": {"dopant": "Al", "codopant": "Ti", "share": 50, "cations": 4}, "added_cations_1e14_per_cm2": {"Al": 1.81, "Ti": 1.81}, "method": "Learned potentials made this structure. NEP89 quenched the two films, and PET-MAD relaxed them, and then, with every mass set to 25 u, melted the middle of the stack at 5000 K, held it at 3200 K for 4.5 ps, cooled it to 1400 K in 9 ps and then to 100 K, and relaxed it. r²SCAN at 500 eV (PAW, Γ point, dipole correction) then relaxed it for up to 12 steps, towards 0.12 eV/Å. Atoms tagged 0 stayed where the potentials put them, and those tagged 2 moved as one body. The undoped stacks' and crystalline oxides' values were calculated beforehand in the DFT code, with the same PAW files. A threshold shift is the vacuum step of a blank, which is the same stack with a layer of HfO₂, less this stack's. The blank's layer has as many cations as this one. What HSE06 adds to the blank is taken from a blank with eight. No cell was tested for whether bonds still join the silica to the hafnia.", "check_against_measurements": "At this dose the method failed its check. With La, Al and Y, mean shifts from the blank were 0.165 V off, where predicting no shift gives 0.166, though the three came out in the measured order. From the stack with no layer, which wasn't the check's zero, they were 0.05 V off. The measured values were interpolated or scaled from other doses, and the other elements and quantities are unchecked at this one. Measured with Al alone, in other stacks: +40 mV for each 10¹⁴/cm² (Suarez-Segovia et al., IEEE Electron Device Letters), and +0.12 V for 0.56 nm of its oxide (Zheng et al., IEEE Transactions on Electron Devices, 2022). Measured with Ti alone, in other stacks: about +0.25 V for 1 nm of its oxide (Maeng et al., Applied Physics Letters 96, 082905, 2010).", "limits": "There is no silicon channel, gate metal or fixed charge, and the layer was put at the interface by hand. The potentials have no explicit long-range electrostatics. PET-MAD's energies favour large dipoles more than r²SCAN's do, so it probably exaggerates differences between layers. The slab's free faces can set its gap. The melt's height is fixed by an assumed volume for each oxide, which the added thickness mostly repeats.", "note": "This is one small glass. Its step scatters from glass to glass by 0.6 to 1.2 V, depending on the layer, so only the mean of many is a prediction. A state's shares are as the DFT code divides it among the atoms, and another division would give other shares.", "zero_of_the_shifts": "The blank only adds HfO₂ to HfO₂, which should shift nothing, yet its vacuum step lies 0.21 ± 0.05 V from that of the stack with no layer, for an unknown cause. So the zero of these shifts is unsure by about that much, and those from the blank were mostly more negative than the measured ones.", "threshold_shift_of_all_cells_V": {"mean": 0.027, "standard_error": 0.071, "cells": 127, "mean_from_the_stack_with_no_layer": 0.244}, "r2SCAN": {"vacuum_step_hafnia_less_silica_eV": -2.389, "slab_gap_eV": 3.899, "highest_filled_state_shares": {"Si": 0.0, "O": 0.94, "Hf": 0.04, "Ti": 0.0, "Al": 0.01}, "lowest_empty_state_shares": {"Si": 0.0, "O": 0.4, "Hf": 0.6, "Ti": 0.0, "Al": 0.0}, "threshold_shift_V": 0.416, "largest_force_left_eV_per_angstrom": 0.074, "dopants": {"Al": {"effective_coordination_number": 4.83, "oxygen_bond_angstrom": 1.855, "share_of_its_oxygens_on_Si": 0.36, "share_of_its_oxygens_on_Hf": 0.91}, "Ti": {"effective_coordination_number": 3.97, "oxygen_bond_angstrom": 1.799, "share_of_its_oxygens_on_Si": 0.75, "share_of_its_oxygens_on_Hf": 0.25}}, "Si_O_Si_bridges": 41, "oxygens_on_one_Si": 14, "O_O_bonds": 0}, "structure_from_the_learned_potentials": {"cell_angstrom": [10.5, 10.5, 28.0], "elements": "Si O O O O O Si Si Si O O Si O O O O Si O Si O O Si Si O O O Si O O Si O O Si Si O Si O Si O O Si Si Si O O O O O Si O O O O O O O O O Si O O O Si O Si O Si O O O Si O Hf Hf Hf O O O O O O O O O O O O Hf Hf Hf O O Hf Hf Hf O Hf Hf O Hf Hf O O O O O Hf O O O Hf Hf O Hf O O O Hf O Hf O O O O O O O O Hf O O O O O O Hf Hf Hf O Hf O O O O O O O O O O Ti O Ti Al Al", "tags": "11100010111010010101100000010100011110001100100101010010101101101001010122221122211221111112112221212121112211112111221221111222221221212221112211111111111", "positions_angstrom": [[10.026, 6.897, 12.441], [9.349, 4.979, 9.848], [4.444, 0.244, 9.901], [1.648, 9.165, 5.76], [3.771, 7.743, 5.382], [7.476, 1.032, 6.023], [4.672, 2.193, 13.279], [8.667, 5.42, 8.436], [8.743, 9.669, 13.202], [4.025, 3.209, 12.193], [3.696, 5.581, 14.378], [5.131, 8.196, 6.169], [1.162, 0.012, 12.991], [7.151, 5.95, 8.316], [3.136, 3.356, 7.325], [9.427, 8.419, 12.367], [9.757, 3.975, 6.414], [8.837, 5.753, 12.631], [4.71, 3.02, 7.297], [6.082, 1.532, 12.836], [1.578, 4.508, 9.414], [0.182, 9.459, 6.376], [2.316, 7.725, 6.078], [6.136, 0.165, 8.045], [9.752, 8.157, 6.039], [8.655, 4.036, 7.602], [6.038, 0.501, 6.486], [2.303, 9.712, 10.834], [9.465, 2.635, 5.608], [0.376, 5.103, 10.432], [4.958, 1.707, 6.359], [1.26, 6.576, 5.659], [10.224, 6.617, 6.224], [3.87, 9.405, 10.648], [6.089, 5.134, 15.541], [7.813, 4.491, 12.906], [2.833, 8.839, 14.171], [5.891, 5.716, 7.327], [1.317, 1.88, 8.627], [0.708, 3.971, 7.131], [5.642, 1.165, 9.294], [5.358, 5.709, 14.147], [0.189, 0.71, 8.786], [9.818, 6.382, 7.795], [7.872, 3.249, 11.818], [0.458, 9.828, 7.952], [9.933, 0.17, 5.66], [0.616, 6.805, 13.674], [9.016, 1.282, 6.376], [4.983, 3.069, 14.646], [6.062, 6.858, 6.153], [0.031, 0.337, 10.353], [9.345, 1.273, 7.997], [4.539, 5.926, 8.219], [3.808, 7.897, 9.992], [2.402, 7.455, 7.688], [0.35, 6.635, 11.032], [9.585, 5.311, 5.486], [1.296, 0.328, 11.394], [6.247, 5.092, 12.932], [4.741, 8.423, 7.74], [4.719, 9.229, 11.994], [2.424, 10.417, 14.043], [5.104, 2.772, 8.842], [7.394, 1.682, 11.853], [5.697, 9.625, 5.663], [1.774, 3.389, 8.196], [0.725, 4.272, 11.769], [5.662, 4.224, 6.728], [7.224, 9.215, 13.487], [3.788, 7.325, 8.495], [6.856, 1.333, 10.349], [4.394, 4.548, 22.178], [7.894, 9.8, 22.196], [6.143, 1.884, 21.081], [7.894, 0.768, 20.804], [4.42, 7.374, 16.889], [9.58, 1.484, 16.252], [6.145, 8.506, 22.566], [4.394, 3.295, 20.593], [7.897, 8.55, 20.611], [7.777, 6.333, 17.603], [3.572, 10.216, 17.722], [6.141, 5.695, 22.611], [6.14, 0.449, 22.617], [2.718, 2.289, 18.994], [5.085, 9.93, 15.119], [5.7, 5.94, 17.382], [4.254, 8.509, 18.463], [8.185, 1.405, 17.514], [6.219, 9.524, 17.899], [4.394, 0.768, 20.796], [2.053, 7.12, 14.911], [0.925, 6.635, 17.934], [4.393, 9.802, 22.193], [0.893, 0.769, 20.797], [0.893, 4.549, 22.184], [8.251, 4.521, 18.631], [4.396, 8.548, 20.61], [5.333, 0.39, 16.718], [7.892, 4.548, 22.182], [1.869, 1.817, 11.348], [2.643, 0.452, 22.614], [8.027, 3.748, 14.308], [6.121, 1.774, 18.772], [2.582, 7.253, 18.92], [2.645, 7.138, 21.09], [9.64, 3.256, 22.557], [10.376, 4.77, 18.296], [4.044, 2.026, 16.79], [4.636, 3.103, 18.554], [10.469, 10.202, 16.299], [9.646, 8.508, 22.567], [7.888, 8.247, 18.469], [9.717, 7.372, 18.931], [6.789, 1.569, 16.017], [7.894, 6.023, 20.798], [9.643, 1.886, 21.085], [5.52, 7.293, 14.139], [9.645, 7.139, 21.092], [2.645, 5.697, 22.611], [0.922, 0.745, 17.894], [1.702, 2.908, 16.708], [8.828, 9.85, 17.62], [1.847, 5.636, 16.327], [2.645, 3.256, 22.549], [0.889, 3.296, 20.6], [9.644, 0.451, 22.618], [2.644, 1.885, 21.08], [7.893, 3.296, 20.596], [4.14, 4.597, 17.324], [9.643, 5.696, 22.612], [0.895, 6.021, 20.797], [0.915, 8.068, 16.47], [0.894, 8.547, 20.61], [0.767, 2.834, 18.419], [0.893, 9.803, 22.192], [6.144, 7.139, 21.09], [6.142, 3.254, 22.55], [3.065, 3.912, 15.643], [6.159, 4.581, 18.862], [5.997, 7.346, 19.021], [4.395, 6.021, 20.793], [2.644, 8.509, 22.564], [8.522, 0.6, 12.374], [9.358, 2.329, 18.95], [3.599, 0.957, 13.563], [2.034, 3.247, 14.073], [7.783, 3.52, 17.063], [1.887, 0.342, 15.538], [5.482, 8.994, 13.624], [9.541, 9.778, 14.608], [2.159, 3.286, 12.309], [6.807, 3.333, 15.442], [2.491, 1.103, 17.154]]}, "structure_after_r2SCAN": {"cell_angstrom": [10.5, 10.5, 28.0], "elements": "Si O O O O O Si Si Si O O Si O O O O Si O Si O O Si Si O O O Si O O Si O O Si Si O Si O Si O O Si Si Si O O O O O Si O O O O O O O O O Si O O O Si O Si O Si O O O Si O Hf Hf Hf O O O O O O O O O O O O Hf Hf Hf O O Hf Hf Hf O Hf Hf O Hf Hf O O O O O Hf O O O Hf Hf O Hf O O O Hf O Hf O O O O O O O O Hf O O O O O O Hf Hf Hf O Hf O O O O O O O O O O Ti O Ti Al Al", "tags": "11100010111010010101100000010100011110001100100101010010101101101001010122221122211221111112112221212121112211112111221221111222221221212221112211111111111", "positions_angstrom": [[9.894, 6.9, 12.446], [9.314, 4.97, 9.856], [4.386, 0.234, 9.868], [1.648, 9.165, 5.76], [3.771, 7.743, 5.382], [7.476, 1.032, 6.023], [4.552, 2.205, 13.333], [8.667, 5.42, 8.436], [8.635, 9.686, 13.188], [3.935, 3.228, 12.239], [3.5, 5.606, 14.4], [5.131, 8.196, 6.169], [1.038, 0.067, 12.981], [7.151, 5.95, 8.316], [3.136, 3.356, 7.325], [9.303, 8.429, 12.356], [9.757, 3.975, 6.414], [8.697, 5.767, 12.651], [4.71, 3.02, 7.297], [5.961, 1.538, 12.883], [1.545, 4.5, 9.436], [0.182, 9.459, 6.376], [2.316, 7.725, 6.078], [6.136, 0.165, 8.045], [9.752, 8.157, 6.039], [8.655, 4.036, 7.602], [6.038, 0.501, 6.486], [2.252, 9.709, 10.865], [9.465, 2.635, 5.608], [0.333, 5.095, 10.445], [4.958, 1.707, 6.359], [1.26, 6.576, 5.659], [10.224, 6.617, 6.224], [3.818, 9.413, 10.644], [5.882, 5.189, 15.577], [7.655, 4.518, 12.946], [2.634, 8.897, 14.242], [5.891, 5.716, 7.327], [1.317, 1.88, 8.627], [0.708, 3.971, 7.131], [5.601, 1.155, 9.285], [5.164, 5.734, 14.166], [0.189, 0.71, 8.786], [9.818, 6.382, 7.795], [7.732, 3.269, 11.866], [0.458, 9.828, 7.952], [9.933, 0.17, 5.66], [0.458, 6.833, 13.706], [9.016, 1.282, 6.376], [4.827, 3.098, 14.693], [6.062, 6.858, 6.153], [-0.01, 0.351, 10.351], [9.345, 1.273, 7.997], [4.539, 5.926, 8.219], [3.788, 7.905, 9.993], [2.402, 7.455, 7.688], [0.265, 6.623, 11.071], [9.585, 5.311, 5.486], [1.248, 0.341, 11.39], [6.089, 5.13, 12.969], [4.741, 8.423, 7.74], [4.638, 9.273, 12.016], [2.249, 10.474, 14.082], [5.104, 2.772, 8.842], [7.268, 1.699, 11.889], [5.697, 9.625, 5.663], [1.774, 3.389, 8.196], [0.63, 4.253, 11.786], [5.662, 4.224, 6.728], [7.126, 9.226, 13.522], [3.788, 7.325, 8.495], [6.767, 1.322, 10.388], [4.1, 4.656, 22.213], [7.6, 9.909, 22.231], [5.85, 1.992, 21.116], [7.6, 0.877, 20.839], [4.129, 7.444, 16.914], [9.314, 1.521, 16.3], [5.851, 8.614, 22.6], [4.101, 3.403, 20.628], [7.603, 8.658, 20.646], [7.505, 6.404, 17.638], [3.301, 10.275, 17.732], [5.848, 5.804, 22.646], [5.846, 0.558, 22.652], [2.437, 2.381, 19.028], [4.949, 9.93, 15.165], [5.431, 6.015, 17.393], [3.963, 8.573, 18.492], [7.933, 1.423, 17.566], [5.97, 9.632, 17.953], [4.1, 0.876, 20.831], [1.87, 7.182, 14.957], [0.649, 6.706, 17.942], [4.099, 9.91, 22.228], [0.599, 0.877, 20.832], [0.6, 4.658, 22.218], [7.982, 4.597, 18.664], [4.102, 8.656, 20.644], [5.069, 0.442, 16.741], [7.598, 4.656, 22.216], [1.856, 1.817, 11.33], [2.35, 0.56, 22.649], [7.843, 3.79, 14.358], [5.835, 1.873, 18.844], [2.293, 7.34, 18.95], [2.351, 7.246, 21.125], [9.346, 3.364, 22.591], [10.106, 4.836, 18.314], [3.777, 2.102, 16.818], [4.362, 3.191, 18.59], [10.242, 10.247, 16.328], [9.353, 8.617, 22.602], [7.617, 8.313, 18.502], [9.439, 7.441, 18.97], [6.538, 1.628, 16.091], [7.6, 6.132, 20.833], [9.349, 1.995, 21.12], [5.316, 7.321, 14.155], [9.351, 7.247, 21.126], [2.352, 5.805, 22.646], [0.672, 0.806, 17.921], [1.439, 2.979, 16.734], [8.587, 9.872, 17.625], [1.614, 5.702, 16.369], [2.351, 3.365, 22.584], [0.595, 3.404, 20.634], [9.351, 0.56, 22.653], [2.35, 1.993, 21.114], [7.599, 3.404, 20.631], [3.892, 4.666, 17.334], [9.35, 5.805, 22.646], [0.601, 6.129, 20.832], [0.668, 8.136, 16.497], [0.6, 8.655, 20.644], [0.489, 2.895, 18.434], [0.6, 9.911, 22.227], [5.85, 7.247, 21.124], [5.848, 3.362, 22.585], [2.823, 3.95, 15.667], [5.888, 4.668, 18.886], [5.707, 7.431, 19.043], [4.101, 6.129, 20.827], [2.35, 8.617, 22.598], [8.408, 0.62, 12.385], [9.085, 2.389, 18.99], [3.472, 0.975, 13.634], [1.889, 3.203, 14.086], [7.543, 3.575, 17.113], [1.661, 0.418, 15.554], [5.379, 9.029, 13.652], [9.437, 9.821, 14.586], [2.075, 3.28, 12.325], [6.608, 3.387, 15.484], [2.229, 1.179, 17.17]]}, "run_times": ["melt and quench of 2 cells with the learned potential PET-MAD, 64 runs (155 atoms): 1,878 to 4,129 s each on 4 vCPUs (AMD EPYC, Intel Xeon).", "r²SCAN relaxation, 128 runs (155 atoms): 105 to 705 s each on 16 vCPUs (AMD EPYC, Intel Xeon).", "HSE06 single point, 4 runs (155 atoms): 358 to 824 s each on 16 vCPUs (AMD EPYC, Intel Xeon)."]}